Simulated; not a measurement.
{"series": "on hydroxylated α-Al₂O₃(0001), with 15.3 bridging OH per nm²: first AlL₃ binds at O–H and loses L as HL; and in this step H₂O₂ puts one oxygen into the grafted atom's bond to L", "what_changes": "the ligand L", "about": "These values are gathered from the members' own records, and the series may have further members that aren't given here. A pair of members is compared in the methods that have both. The methods disagree on it if two put it in opposite orders, each by more than any stated margin, and it's otherwise too close to tell if one is within that margin. Signs are counted likewise. A percentage is null where the mean size is within the margin. Agreement between methods doesn't show that they're right.", "quantities": [{"quantity": "the barrier from the lowest earlier minimum on the surface to the saddle, in eV", "methods_and_checks": ["Plane-wave PAW DFT on slabs in the DFT code, with no zero-point terms. A learned potential proposed the structures, r²SCAN+rVV10 converged them, and any other method is a single point on those. This sort of step hasn't been checked against measurements. Where 17 of our saddles' energies from the gas were set against experiments, mostly for small molecules on silicon and metals, r²SCAN+rVV10 was off by 0.38 eV on average (70% of their mean size), and too low in 16. On the same structures the error was 0.30 eV (55%) in rev-vdW-DF2, 0.28 eV (51%) in RPBE. RPBE has no dispersion term, so can put a state that dispersion binds, as it does a large adsorbed molecule, far too high. The methods' agreement is therefore also counted without it."], "members": [{"member": "Et", "r²SCAN+rVV10": 0.31, "HSE06-D3(BJ)": 0.7, "rev-vdW-DF2": 0.32, "RPBE": 0.62, "ωB97M-V": 0.76}, {"member": "Me", "r²SCAN+rVV10": 0.35, "HSE06-D3(BJ)": 0.68, "rev-vdW-DF2": 0.2, "RPBE": 0.16, "ωB97M-V": 0.88}], "agreement": {"margin": 0.03, "all methods but RPBE": {"on_each_member's_sign": {"agree": 2, "disagree": 0}, "on_each_pair's_order": {"agree": 0, "disagree": 1}}, "all methods": {"on_each_member's_sign": {"agree": 2, "disagree": 0}, "on_each_pair's_order": {"agree": 0, "disagree": 1}}, "HSE06-D3(BJ) against r²SCAN+rVV10": {"on_each_member's_sign": {"agree": 2, "disagree": 0}, "on_each_pair's_order": {"agree": 0, "disagree": 0, "too_close_to_tell": 1}, "mean_difference": 0.36, "mean_absolute_difference_as_percent_of_the_mean_size": 109.1, "mean_absolute_difference_in_changes_between_members_as_percent_of_their_mean_size": 150.0}, "rev-vdW-DF2 against r²SCAN+rVV10": {"on_each_member's_sign": {"agree": 2, "disagree": 0}, "on_each_pair's_order": {"agree": 0, "disagree": 1}, "mean_difference": -0.07, "mean_absolute_difference_as_percent_of_the_mean_size": 24.2, "mean_absolute_difference_in_changes_between_members_as_percent_of_their_mean_size": 400.0}, "ωB97M-V against r²SCAN+rVV10": {"on_each_member's_sign": {"agree": 2, "disagree": 0}, "on_each_pair's_order": {"agree": 1, "disagree": 0}, "mean_difference": 0.49, "mean_absolute_difference_as_percent_of_the_mean_size": 148.5, "mean_absolute_difference_in_changes_between_members_as_percent_of_their_mean_size": 200.0}, "RPBE against r²SCAN+rVV10": {"on_each_member's_sign": {"agree": 2, "disagree": 0}, "on_each_pair's_order": {"agree": 0, "disagree": 1}, "mean_difference": 0.06, "mean_absolute_difference_as_percent_of_the_mean_size": 75.8, "mean_absolute_difference_in_changes_between_members_as_percent_of_their_mean_size": 1250.0}}}, {"quantity": "the largest rise on the whole way from the reactants to the products, any desorption included, in eV", "methods_and_checks": ["Plane-wave PAW DFT on slabs in the DFT code, with no zero-point terms. A learned potential proposed the structures, r²SCAN+rVV10 converged them, and any other method is a single point on those. This sort of step hasn't been checked against measurements. Where 17 of our saddles' energies from the gas were set against experiments, mostly for small molecules on silicon and metals, r²SCAN+rVV10 was off by 0.38 eV on average (70% of their mean size), and too low in 16. On the same structures the error was 0.30 eV (55%) in rev-vdW-DF2, 0.28 eV (51%) in RPBE. RPBE has no dispersion term, so can put a state that dispersion binds, as it does a large adsorbed molecule, far too high. The methods' agreement is therefore also counted without it."], "members": [{"member": "Et", "r²SCAN+rVV10": 0.5, "HSE06-D3(BJ)": 0.7, "rev-vdW-DF2": 0.46, "RPBE": 0.62, "ωB97M-V": 0.76}, {"member": "Me", "r²SCAN+rVV10": 0.76, "HSE06-D3(BJ)": 0.7, "rev-vdW-DF2": 0.72, "RPBE": 0.3, "ωB97M-V": 0.88}], "agreement": {"margin": 0.03, "all methods but RPBE": {"on_each_member's_sign": {"agree": 2, "disagree": 0}, "on_each_pair's_order": {"agree": 0, "disagree": 0, "too_close_to_tell": 1}}, "all methods": {"on_each_member's_sign": {"agree": 2, "disagree": 0}, "on_each_pair's_order": {"agree": 0, "disagree": 1}}, "HSE06-D3(BJ) against r²SCAN+rVV10": {"on_each_member's_sign": {"agree": 2, "disagree": 0}, "on_each_pair's_order": {"agree": 0, "disagree": 0, "too_close_to_tell": 1}, "mean_difference": 0.07, "mean_absolute_difference_as_percent_of_the_mean_size": 20.6, "mean_absolute_difference_in_changes_between_members_as_percent_of_their_mean_size": 100.0}, "rev-vdW-DF2 against r²SCAN+rVV10": {"on_each_member's_sign": {"agree": 2, "disagree": 0}, "on_each_pair's_order": {"agree": 1, "disagree": 0}, "mean_difference": -0.04, "mean_absolute_difference_as_percent_of_the_mean_size": 6.3, "mean_absolute_difference_in_changes_between_members_as_percent_of_their_mean_size": 0.0}, "ωB97M-V against r²SCAN+rVV10": {"on_each_member's_sign": {"agree": 2, "disagree": 0}, "on_each_pair's_order": {"agree": 1, "disagree": 0}, "mean_difference": 0.19, "mean_absolute_difference_as_percent_of_the_mean_size": 30.2, "mean_absolute_difference_in_changes_between_members_as_percent_of_their_mean_size": 53.8}, "RPBE against r²SCAN+rVV10": {"on_each_member's_sign": {"agree": 2, "disagree": 0}, "on_each_pair's_order": {"agree": 0, "disagree": 1}, "mean_difference": -0.17, "mean_absolute_difference_as_percent_of_the_mean_size": 46.0, "mean_absolute_difference_in_changes_between_members_as_percent_of_their_mean_size": 223.1}}}, {"quantity": "the saddle's energy from the gas, in eV", "methods_and_checks": ["Plane-wave PAW DFT on slabs in the DFT code, with no zero-point terms. A learned potential proposed the structures, r²SCAN+rVV10 converged them, and any other method is a single point on those. This sort of step hasn't been checked against measurements. Where 17 of our saddles' energies from the gas were set against experiments, mostly for small molecules on silicon and metals, r²SCAN+rVV10 was off by 0.38 eV on average (70% of their mean size), and too low in 16. On the same structures the error was 0.30 eV (55%) in rev-vdW-DF2, 0.28 eV (51%) in RPBE. RPBE has no dispersion term, so can put a state that dispersion binds, as it does a large adsorbed molecule, far too high. The methods' agreement is therefore also counted without it."], "members": [{"member": "Et", "r²SCAN+rVV10": -0.56, "HSE06-D3(BJ)": -0.09, "rev-vdW-DF2": -0.5, "RPBE": 0.33, "ωB97M-V": -0.02}, {"member": "Me", "r²SCAN+rVV10": -0.5, "HSE06-D3(BJ)": 0.0, "rev-vdW-DF2": -0.51, "RPBE": 0.23, "ωB97M-V": 0.12}], "agreement": {"margin": 0.03, "all methods but RPBE": {"on_each_member's_sign": {"agree": 0, "disagree": 1, "too_close_to_tell": 1}, "on_each_pair's_order": {"agree": 0, "disagree": 0, "too_close_to_tell": 1}}, "all methods": {"on_each_member's_sign": {"agree": 0, "disagree": 2}, "on_each_pair's_order": {"agree": 0, "disagree": 1}}, "HSE06-D3(BJ) against r²SCAN+rVV10": {"on_each_member's_sign": {"agree": 1, "disagree": 0, "too_close_to_tell": 1}, "on_each_pair's_order": {"agree": 1, "disagree": 0}, "mean_difference": 0.485, "mean_absolute_difference_as_percent_of_the_mean_size": 91.5, "mean_absolute_difference_in_changes_between_members_as_percent_of_their_mean_size": 50.0}, "rev-vdW-DF2 against r²SCAN+rVV10": {"on_each_member's_sign": {"agree": 2, "disagree": 0}, "on_each_pair's_order": {"agree": 0, "disagree": 0, "too_close_to_tell": 1}, "mean_difference": 0.025, "mean_absolute_difference_as_percent_of_the_mean_size": 6.6, "mean_absolute_difference_in_changes_between_members_as_percent_of_their_mean_size": 116.7}, "ωB97M-V against r²SCAN+rVV10": {"on_each_member's_sign": {"agree": 0, "disagree": 1, "too_close_to_tell": 1}, "on_each_pair's_order": {"agree": 1, "disagree": 0}, "mean_difference": 0.58, "mean_absolute_difference_as_percent_of_the_mean_size": 109.4, "mean_absolute_difference_in_changes_between_members_as_percent_of_their_mean_size": 133.3}, "RPBE against r²SCAN+rVV10": {"on_each_member's_sign": {"agree": 0, "disagree": 2}, "on_each_pair's_order": {"agree": 0, "disagree": 1}, "mean_difference": 0.81, "mean_absolute_difference_as_percent_of_the_mean_size": 152.8, "mean_absolute_difference_in_changes_between_members_as_percent_of_their_mean_size": 266.7}}}, {"quantity": "the adsorption energy, in eV", "methods_and_checks": ["Plane-wave PAW DFT on slabs in the DFT code, with no zero-point terms. A learned potential proposed the structures, r²SCAN+rVV10 converged them, and any other method is a single point on those. This sort of step hasn't been checked against measurements. Where 17 of our saddles' energies from the gas were set against experiments, mostly for small molecules on silicon and metals, r²SCAN+rVV10 was off by 0.38 eV on average (70% of their mean size), and too low in 16. On the same structures the error was 0.30 eV (55%) in rev-vdW-DF2, 0.28 eV (51%) in RPBE. RPBE has no dispersion term, so can put a state that dispersion binds, as it does a large adsorbed molecule, far too high. The methods' agreement is therefore also counted without it."], "members": [{"member": "Et", "r²SCAN+rVV10": -0.87, "HSE06-D3(BJ)": -0.8, "rev-vdW-DF2": -0.82, "RPBE": -0.3, "ωB97M-V": -0.78}, {"member": "Me", "r²SCAN+rVV10": -0.85, "HSE06-D3(BJ)": -0.68, "rev-vdW-DF2": -0.7, "RPBE": 0.07, "ωB97M-V": -0.76}], "agreement": {"margin": 0.03, "all methods but RPBE": {"on_each_member's_sign": {"agree": 2, "disagree": 0}, "on_each_pair's_order": {"agree": 0, "disagree": 0, "too_close_to_tell": 1}}, "all methods": {"on_each_member's_sign": {"agree": 1, "disagree": 1}, "on_each_pair's_order": {"agree": 0, "disagree": 0, "too_close_to_tell": 1}}, "HSE06-D3(BJ) against r²SCAN+rVV10": {"on_each_member's_sign": {"agree": 2, "disagree": 0}, "on_each_pair's_order": {"agree": 0, "disagree": 0, "too_close_to_tell": 1}, "mean_difference": 0.12, "mean_absolute_difference_as_percent_of_the_mean_size": 14.0, "mean_absolute_difference_in_changes_between_members_as_percent_of_their_mean_size": null}, "rev-vdW-DF2 against r²SCAN+rVV10": {"on_each_member's_sign": {"agree": 2, "disagree": 0}, "on_each_pair's_order": {"agree": 0, "disagree": 0, "too_close_to_tell": 1}, "mean_difference": 0.1, "mean_absolute_difference_as_percent_of_the_mean_size": 11.6, "mean_absolute_difference_in_changes_between_members_as_percent_of_their_mean_size": null}, "ωB97M-V against r²SCAN+rVV10": {"on_each_member's_sign": {"agree": 2, "disagree": 0}, "on_each_pair's_order": {"agree": 0, "disagree": 0, "too_close_to_tell": 1}, "mean_difference": 0.09, "mean_absolute_difference_as_percent_of_the_mean_size": 10.5, "mean_absolute_difference_in_changes_between_members_as_percent_of_their_mean_size": null}, "RPBE against r²SCAN+rVV10": {"on_each_member's_sign": {"agree": 1, "disagree": 1}, "on_each_pair's_order": {"agree": 0, "disagree": 0, "too_close_to_tell": 1}, "mean_difference": 0.745, "mean_absolute_difference_as_percent_of_the_mean_size": 86.6, "mean_absolute_difference_in_changes_between_members_as_percent_of_their_mean_size": null}}}, {"quantity": "the reaction energy, in eV", "methods_and_checks": ["Plane-wave PAW DFT on slabs in the DFT code, with no zero-point terms. A learned potential proposed the structures, r²SCAN+rVV10 converged them, and any other method is a single point on those. This sort of step hasn't been checked against measurements. Where 17 of our saddles' energies from the gas were set against experiments, mostly for small molecules on silicon and metals, r²SCAN+rVV10 was off by 0.38 eV on average (70% of their mean size), and too low in 16. On the same structures the error was 0.30 eV (55%) in rev-vdW-DF2, 0.28 eV (51%) in RPBE. RPBE has no dispersion term, so can put a state that dispersion binds, as it does a large adsorbed molecule, far too high. The methods' agreement is therefore also counted without it."], "members": [{"member": "Et", "r²SCAN+rVV10": -4.5, "HSE06-D3(BJ)": -4.45, "rev-vdW-DF2": -4.32, "RPBE": -4.06, "ωB97M-V": -4.5}, {"member": "Me", "r²SCAN+rVV10": -4.19, "HSE06-D3(BJ)": -4.17, "rev-vdW-DF2": -4.05, "RPBE": -3.84, "ωB97M-V": -4.21}], "agreement": {"margin": 0.03, "all methods but RPBE": {"on_each_member's_sign": {"agree": 2, "disagree": 0}, "on_each_pair's_order": {"agree": 1, "disagree": 0}}, "all methods": {"on_each_member's_sign": {"agree": 2, "disagree": 0}, "on_each_pair's_order": {"agree": 1, "disagree": 0}}, "HSE06-D3(BJ) against r²SCAN+rVV10": {"on_each_member's_sign": {"agree": 2, "disagree": 0}, "on_each_pair's_order": {"agree": 1, "disagree": 0}, "mean_difference": 0.035, "mean_absolute_difference_as_percent_of_the_mean_size": 0.8, "mean_absolute_difference_in_changes_between_members_as_percent_of_their_mean_size": 9.7}, "rev-vdW-DF2 against r²SCAN+rVV10": {"on_each_member's_sign": {"agree": 2, "disagree": 0}, "on_each_pair's_order": {"agree": 1, "disagree": 0}, "mean_difference": 0.16, "mean_absolute_difference_as_percent_of_the_mean_size": 3.7, "mean_absolute_difference_in_changes_between_members_as_percent_of_their_mean_size": 12.9}, "ωB97M-V against r²SCAN+rVV10": {"on_each_member's_sign": {"agree": 2, "disagree": 0}, "on_each_pair's_order": {"agree": 1, "disagree": 0}, "mean_difference": -0.01, "mean_absolute_difference_as_percent_of_the_mean_size": 0.2, "mean_absolute_difference_in_changes_between_members_as_percent_of_their_mean_size": 6.5}, "RPBE against r²SCAN+rVV10": {"on_each_member's_sign": {"agree": 2, "disagree": 0}, "on_each_pair's_order": {"agree": 1, "disagree": 0}, "mean_difference": 0.395, "mean_absolute_difference_as_percent_of_the_mean_size": 9.1, "mean_absolute_difference_in_changes_between_members_as_percent_of_their_mean_size": 29.0}}}]}